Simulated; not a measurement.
{"formula": "TaNi2", "space_group": "I4/mmm", "property": "electron–phonon coupling and superconductivity", "method": {"name": "Harmonic phonons and their coupling to the electrons by linear response in PBEsol, with spin–orbit coupling, and then the isotropic Eliashberg equations, with an assumed μ* of 0.13, the conventional value (arXiv:cond-mat/9604124), which we take at the phonons' root mean square energy", "program": "dft", "known_error": "In our tests on 11 heavy superconductors it gave 0.4 to 3.4 times the measured transition temperatures, and typically 0.8 times."}, "notes": ["The mesh of phonons stands for a supercell 12 Å wide. The electrons' smearing of 0.4 eV, with which the phonons were calculated, can hide a weak charge-density wave. For the sums over the Fermi surface, the phonons and their coupling were interpolated onto a much denser mesh.", "A transition temperature of zero means that none was found down to 0.1 K.", "It's in PBEsol since we don't run r²SCAN's linear response with spin–orbit coupling."], "caution": "Some of these results are doubtful; see the notes after them.", "values": {"electron_phonon_coupling_lambda": 0.31, "lambda_by_the_element_that_moves": {"Ta": 0.11, "Ni": 0.19}, "three_lowest_branches_share_of_lambda_percent": 50, "most_strongly_coupled_share_of_the_zone_that_gives_half_of_lambda_percent": 37, "superconducting_temperature_K": 0.0, "superconducting_temperature_at_other_mu_star_K": {"0.10": 0, "0.16": 0}, "superconducting_temperature_anisotropic_K": 0.0, "sommerfeld_coefficient_with_phonon_enhancement_mJ_per_K2_per_mol_of_formula_units": 4.1, "states_of_both_spins_at_fermi_level_per_eV_per_atom": 0.44, "plasma_energy_eV": 4.2, "root_mean_square_fermi_speed_1e6_m_per_s": 0.44, "coupling_weighted_logarithmic_mean_phonon_energy_meV": 15, "coupling_weighted_root_mean_square_phonon_energy_meV": 18, "lambda_times_mean_square_phonon_energy_meV2": 100, "phonon_energy_below_which_half_of_lambda_lies_meV": 18, "highest_phonon_energy_meV": 34}, "structure": {"cell": {"a": 3.145, "c": 7.827}, "sites": [["Ta", "2a", 0, 0, 0], ["Ni", "4e", 0, 0, 0.3336]], "relaxed_in": "r²SCAN", "starting_structure": "a measured one from the Crystallography Open Database"}, "ground_state": {"method": "r²SCAN", "program": "dft", "energy_above_hull_meV_per_atom": 4, "magnetic_order": "none"}, "notes_on_the_results": {"notes": ["The values aren't for the structure given, but for the one to which it relaxes again in PBEsol without spin–orbit coupling, where its volume is 1.0% smaller.", "With an eighth of the points on the mesh for the Fermi surface, λ comes out 1% higher. The full mesh's density of states is within 3% of the converged one. The phonons' own mesh wasn't refined. At q = (0.5, 0, 0.5) in the reciprocal axes of the cell that is given, where a distortion would double the primitive cell, the phonons are merely interpolated, so an instability there could be missed."]}, "run_times": {"this_property": ["PBEsol single point (3 atoms, 200 k-points): 2 s on 4 vCPUs (AMD EPYC 9R45).", "PBEsol relaxation, 2 runs (3 atoms): 12 s (972 k-points, 7 steps) and 15 s (5,400 k-points, 6 steps) on 4 vCPUs (Intel Xeon).", "PBEsol+SOC DFPT electron–phonon coupling with its ground state, Boltzmann resistivity and Eliashberg equations (3 atoms, 864 k-points, 32-point q-mesh, 16,384-point fine k- and q-mesh): 66 min on 60 vCPUs (Intel Xeon).", "Together these used 66 vCPU-hours."]}}